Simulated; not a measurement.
{"formula": "Pd5Cu", "space_group": "C2/m", "property": "electric field gradients and quadrupole couplings", "method": {"name": "r²SCAN", "program": "our DFT code", "known_error": "In our tests on 74 crystals, none a known magnet or with a U, 83 quadrupole couplings lay typically 10% from the measured ones, but small ones can be far off, and in four salts with nearly degenerate d orbitals Fe's Mössbauer splittings were mostly 1.6 to 3 times too large."}, "notes": ["The gradients are for atoms at rest. Vzz is the tensor's principal value of largest size. A coupling is the size of eQVzz/h, for the isotope's tabulated quadrupole moment Q (Stone, IAEA, INDC(NDS)-0833, 2021). A site's number counts its element's sites in the structure's order.", "The gradients are those of the magnetic state, whose order, uneven filling of the orbitals or slight distortion can give a site a gradient or an asymmetry that the structure's symmetry forbids. Where it makes a site's atoms differ, the largest is given. An NQR line leaves out the hyperfine field of that order, which would split it."], "caution": "Some of these results are doubtful; see the notes after them.", "values": {"sites": {"Pd1": {"Vzz_1e21_V_per_m2": -1.53, "asymmetry": 0.16, "isotope": "105Pd", "quadrupole_coupling_size_MHz": 24.5, "highest_NQR_line_MHz": 7.3}, "Pd2": {"Vzz_1e21_V_per_m2": 0.86, "asymmetry": 0.66, "isotope": "105Pd", "quadrupole_coupling_size_MHz": 13.7, "highest_NQR_line_MHz": 3.82}, "Pd3": {"Vzz_1e21_V_per_m2": 1.05, "asymmetry": 0.22, "isotope": "105Pd", "quadrupole_coupling_size_MHz": 16.7, "highest_NQR_line_MHz": 4.97}, "Cu": {"Vzz_1e21_V_per_m2": -0.44, "asymmetry": 0.01, "Vzz_axis": "at 44° to its shortest bond (to Pd)", "isotope": "63Cu", "quadrupole_coupling_size_MHz": 2.34, "highest_NQR_line_MHz": 1.17}}}, "structure": {"cell": {"a": 4.734, "b": 8.219, "c": 4.726, "beta": 109.37}, "sites": [["Pd", "2a", 0, 0, 0], ["Pd", "4g", 0, 0.336, 0], ["Pd", "4h", 0, 0.1664, 0.5], ["Cu", "2d", 0, 0.5, 0.5]], "relaxed_in": "r²SCAN", "starting_structure": "a calculated one from the Alexandria database"}, "ground_state": {"method": "r²SCAN", "program": "our DFT code", "energy_above_hull_meV_per_atom": 11, "magnetic_order": "ferromagnetic"}, "notes_on_the_results": {"notes": ["By Löwdin's projections, Cu's d orbitals hold 9.77 electrons, and dxy + dx²−y² − (dxz + dyz)/2 − dz² is −0.01, with z along the axis of Vzz. These counts move charge from anions to cations, so they compare only between sites with like neighbours, and to about 0.03 electron. A positive imbalance makes Vzz more positive, but uneven p orbitals, which aren't counted, often outweigh it.", "The gradient at Pd1, Pd2 and Pd3 is what is left of large parts that cancel. In our repeats of gradients over 0.3 × 10²¹ V/m² that passed our other checks, our DFT code's and VASP's sizes differed by over a quarter at 3 of 36 sites of Pd and 12 of 55 of Pt.", "At Pd1, Pd2 and Pd3, a coarser mesh of k-points may change the gradient by up to a quarter, or by 0.04 × 10²¹ V/m² where it is small.", "The remaining notes are on the crystal's structure and ground state.", "Another structure of this formula, one from Alexandria in space group Cmmm, lies 10 meV per atom below the crystal.", "DFT often gives a metal weak moments that the real one lacks, so this one's may not be real."]}, "run_times": {"this_property": ["Our DFT code, r²SCAN single point with electric field gradients, 2 runs (6 atoms, spin-polarised): 74 s (2,304 k-points) and 2.3 min (4,500 k-points) on 16 vCPUs.", "Our DFT code, r²SCAN single point (6 atoms, 972 k-points, spin-polarised): 46 s on 16 vCPUs (AMD EPYC).", "Together these used 69 vCPU-minutes."]}}